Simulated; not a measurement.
{"formula": "U3NbSb5", "space_group": "P6_3/mcm", "property": "Bader charges", "method": {"name": "r²SCAN+rVV10, with Bader's analysis of the density", "program": "our DFT code", "known_error": "In our tests on over 100 crystals, our DFT code's and VASP's mean charges of an element differed by 0.01 e in the median, and by about 0.3 e at most, in perchlorates, where our DFT code's match a calculation with all the electrons."}, "notes": ["Sites are numbered by element in the order of the structure's list, and are given only where an element's atoms differ by 0.05 e or more.", "A Bader charge is not an oxidation state: in a salt it's usually smaller, and in an alloy it also counts how the atoms share the space.", "Our own script averages the atoms' charges, and gives any maximum of the density on a bond between two like atoms of a non-metal or metalloid to those atoms.", "Electrons between the atoms, as in an electride, count as an atom's unless the density has a maximum there.", "The values leave out spin–orbit coupling.", "The remaining notes are on the crystal's structure and ground state.", "A partly filled 5f shell has several states in r²SCAN, and a calculation can end in one that is up to 0.1 eV per atom above the lowest, with another gap and another ranking of the magnetic orders. In our tests, r²SCAN's volumes for metals with moments on uranium ran from 4% too small to 7% too large.", "DFT can miss strong correlation in the 5f bands of uranium, so the real states at the Fermi level may be quite different.", "r²SCAN+rVV10 can give a metal moments that are too large, or that the real one lacks, and can choose the wrong order."], "caution": "The crystal's structure or ground state is in some doubt; see the notes after the results.", "structure": {"cell": {"a": 9.243, "c": 6.129}, "sites": [["U", "6g", 0.3834, 0, 0.25], ["Nb", "2b", 0, 0, 0], ["Sb", "4d", "1/3", "2/3", 0], ["Sb", "6g", 0.7354, 0, 0.25]], "relaxed_in": "r²SCAN+rVV10", "starting_structure": "a calculated one from the Materials Project"}, "values": {"mean_charges_e": {"U": 1.37, "Nb": 0.84, "Sb": -0.99}, "charges_of_unlike_sites_e": {"Sb1": -0.85, "Sb2": -1.08}, "mean_basin_volumes_Å3": {"U": 22.4, "Nb": 16.9, "Sb": 28.5}}, "ground_state": {"method": "r²SCAN+rVV10", "program": "our DFT code", "energy_above_hull_meV_per_atom": 0, "magnetic_order": "antiferromagnetic"}, "notes_on_the_results": {"notes": ["The remaining notes are on the crystal's structure and ground state.", "The ground state's moments on uranium are the spins alone, without the orbital moments that spin–orbit coupling brings. The real moments on uranium, and their order, may be quite different, and in many such metals they vanish.", "In its magnetic order, a distortion strains the crystal by up to 0.2% and shifts atoms by up to 0.03 Å, which is averaged out in the structure that is given.", "Spin–orbit coupling takes the ground state's density of states at the Fermi level from 0.60 to 0.73 per eV per atom."]}, "run_times": {"this_property": ["Our DFT code, r²SCAN+rVV10 single point with Bader charges (36 atoms, 144 k-points, spin-polarised): 75 min on 16 vCPUs (AMD EPYC)."]}}